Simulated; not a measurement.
{"formula": "Na4BeAlSi4O12Cl", "space_group": "I-4", "property": "Raman spectrum", "method": {"name": "harmonic modes at Γ, from force constants, Born charges and Raman tensors by perturbation theory in r²SCAN, with Placzek's formula for a powder's areas at 532 nm and 300 K, off resonance", "program": "The DFT code, with our own scripts for the modes, their symmetries and their areas", "known_error": "In our tests on 40 insulators, half of 110 measured Raman lines were met within 1.4%, and nine in ten within 7%; the line of largest area was the one that is measured strongest in 8 of 10 crystals (whose spectra we took from memory), and no efficiency was set against a measured one."}, "notes": ["Strongest means of largest area. Widths aren't calculated, and a narrow line may stand taller.", "Only a few kinds of bond are examined in naming a mode's motion, so it may also stretch others.", "Polar modes are given at their transverse frequencies, with only the Raman area that is scattered within about 15 cm⁻¹ of those. Their longitudinal and oblique waves scatter at other frequencies, and are left out of the lines, the total and the shares.", "Stability away from Γ wasn't calculated.", "The remaining notes are on the crystal's structure and ground state.", "The gap in r²SCAN is typically 20 to 30% too narrow, by our tests."], "caution": "Some of these results are doubtful; see the notes after them.", "values": {"lines_allowed_by_symmetry": 49, "strongest_line_cm-1": 464, "strongest_line_percent_of_area": 19, "strongest_line_efficiency_1e-9_per_cm_per_sr": 7.6, "total_efficiency_1e-9_per_cm_per_sr": 40, "lines": [{"frequency_cm-1": 102, "symmetry": "E", "area_percent_of_strongest": 1, "kinetic_energy_and_motion": "Cl 47%, Na 26%, O 21%"}, {"frequency_cm-1": 102, "symmetry": "B", "area_percent_of_strongest": 2, "kinetic_energy_and_motion": "O 52%, Cl 26%, Na 18%"}, {"frequency_cm-1": 108, "symmetry": "A", "area_percent_of_strongest": 1, "kinetic_energy_and_motion": "O 43%, Na 37%, Si 20%"}, {"frequency_cm-1": 111, "symmetry": "E", "area_percent_of_strongest": "<1", "kinetic_energy_and_motion": "O 43%, Na 26%"}, {"frequency_cm-1": 116, "symmetry": "B", "area_percent_of_strongest": 2, "kinetic_energy_and_motion": "Cl 38%, O 38%"}, {"frequency_cm-1": 125, "symmetry": "E", "area_percent_of_strongest": 2, "kinetic_energy_and_motion": "O 64%, Na 19%"}, {"frequency_cm-1": 163, "symmetry": "A", "area_percent_of_strongest": 7, "kinetic_energy_and_motion": "Na 83%"}, {"frequency_cm-1": 166, "symmetry": "B", "area_percent_of_strongest": 2, "kinetic_energy_and_motion": "Na 91%"}, {"frequency_cm-1": 181, "symmetry": "E", "area_percent_of_strongest": 2, "kinetic_energy_and_motion": "Na 65%, O 18%"}, {"frequency_cm-1": 185, "symmetry": "A", "area_percent_of_strongest": 4, "kinetic_energy_and_motion": "Na 87%"}, {"frequency_cm-1": 202, "symmetry": "E", "area_percent_of_strongest": 2, "kinetic_energy_and_motion": "Na 72%"}, {"frequency_cm-1": 206, "symmetry": "B", "area_percent_of_strongest": "<1", "kinetic_energy_and_motion": "Na 79%, Cl 18%"}, {"frequency_cm-1": 209, "symmetry": "A", "area_percent_of_strongest": 9, "kinetic_energy_and_motion": "O 45%, Na 44%"}, {"frequency_cm-1": 212, "symmetry": "B", "area_percent_of_strongest": 1, "kinetic_energy_and_motion": "Na 69%, O 22%"}, {"frequency_cm-1": 229, "symmetry": "E", "area_percent_of_strongest": 3, "kinetic_energy_and_motion": "Na 57%, O 30%"}, {"frequency_cm-1": 239, "symmetry": "B", "area_percent_of_strongest": 3, "kinetic_energy_and_motion": "Si 48%, O 41%"}, {"frequency_cm-1": 253, "symmetry": "A", "area_percent_of_strongest": 14, "kinetic_energy_and_motion": "O 54%, Na 25%, Si 21%"}, {"frequency_cm-1": 276, "symmetry": "A", "area_percent_of_strongest": 51, "kinetic_energy_and_motion": "O 80%, Na 19%"}, {"frequency_cm-1": 290, "symmetry": "E", "area_percent_of_strongest": "<1", "kinetic_energy_and_motion": "O 79%"}, {"frequency_cm-1": 294, "symmetry": "B", "area_percent_of_strongest": 7, "kinetic_energy_and_motion": "O 88%"}, {"frequency_cm-1": 315, "symmetry": "B", "area_percent_of_strongest": 3, "kinetic_energy_and_motion": "O 84%"}, {"frequency_cm-1": 324, "symmetry": "E", "area_percent_of_strongest": 7, "kinetic_energy_and_motion": "O 92%"}, {"frequency_cm-1": 325, "symmetry": "A", "area_percent_of_strongest": 8, "kinetic_energy_and_motion": "O 85%, Si 15%"}, {"frequency_cm-1": 391, "symmetry": "E", "area_percent_of_strongest": 8, "kinetic_energy_and_motion": "O 64%, Si 18%, Al 15%"}, {"frequency_cm-1": 392, "symmetry": "B", "area_percent_of_strongest": 8, "kinetic_energy_and_motion": "O 80%"}, {"frequency_cm-1": 438, "symmetry": "A", "area_percent_of_strongest": 9, "kinetic_energy_and_motion": "O 56%, Si 42%"}, {"frequency_cm-1": 444, "symmetry": "E", "area_percent_of_strongest": 6, "kinetic_energy_and_motion": "O 70%"}, {"frequency_cm-1": 459, "symmetry": "B", "area_percent_of_strongest": "<1", "kinetic_energy_and_motion": "O 66%"}, {"frequency_cm-1": 463, "symmetry": "E", "area_percent_of_strongest": 4, "kinetic_energy_and_motion": "O 60%, Si 38%"}, {"frequency_cm-1": 464, "symmetry": "A", "area_percent_of_strongest": 100, "kinetic_energy_and_motion": "O 88%"}, {"frequency_cm-1": 487, "symmetry": "B", "area_percent_of_strongest": "<1", "kinetic_energy_and_motion": "O 84%"}, {"frequency_cm-1": 511, "symmetry": "A", "area_percent_of_strongest": 9, "kinetic_energy_and_motion": "O 97%"}, {"frequency_cm-1": 557, "symmetry": "A", "area_percent_of_strongest": 71, "kinetic_energy_and_motion": "O 65%, Si 35%"}, {"frequency_cm-1": 616, "symmetry": "E", "area_percent_of_strongest": "<1", "kinetic_energy_and_motion": "O 43%, Si 28%"}, {"frequency_cm-1": 630, "symmetry": "A", "area_percent_of_strongest": 29, "kinetic_energy_and_motion": "Si 57%, O 43%"}, {"frequency_cm-1": 656, "symmetry": "B", "area_percent_of_strongest": 4, "kinetic_energy_and_motion": "Be 30%, Al 27%, O 27%"}, {"frequency_cm-1": 725, "symmetry": "E", "area_percent_of_strongest": "<1", "kinetic_energy_and_motion": "Si 46%, O 27%, Al 24%"}, {"frequency_cm-1": 741, "symmetry": "B", "area_percent_of_strongest": "<1", "kinetic_energy_and_motion": "Be 45%, O 28%, Si 18%; stretches Be–O"}, {"frequency_cm-1": 766, "symmetry": "E", "area_percent_of_strongest": "<1", "kinetic_energy_and_motion": "Be 64%, O 21%; stretches Be–O"}, {"frequency_cm-1": 780, "symmetry": "B", "area_percent_of_strongest": 2, "kinetic_energy_and_motion": "Si 75%, O 25%; stretches Si–O"}, {"frequency_cm-1": 946, "symmetry": "B", "area_percent_of_strongest": 2, "kinetic_energy_and_motion": "O 77%, Si 19%; stretches Si–O"}, {"frequency_cm-1": 974, "symmetry": "E", "area_percent_of_strongest": 7, "kinetic_energy_and_motion": "O 73%, Si 25%; stretches Si–O"}, {"frequency_cm-1": 984, "symmetry": "A", "area_percent_of_strongest": "<1", "kinetic_energy_and_motion": "O 79%, Si 21%; stretches Si–O"}, {"frequency_cm-1": 1038, "symmetry": "B", "area_percent_of_strongest": 2, "kinetic_energy_and_motion": "O 62%, Si 38%; stretches Si–O"}, {"frequency_cm-1": 1048, "symmetry": "E", "area_percent_of_strongest": 8, "kinetic_energy_and_motion": "O 67%, Si 32%; stretches Si–O"}, {"frequency_cm-1": 1050, "symmetry": "A", "area_percent_of_strongest": 60, "kinetic_energy_and_motion": "O 75%, Si 25%; stretches Si–O"}, {"frequency_cm-1": 1061, "symmetry": "B", "area_percent_of_strongest": 2, "kinetic_energy_and_motion": "O 84%; stretches Si–O"}, {"frequency_cm-1": 1068, "symmetry": "E", "area_percent_of_strongest": 5, "kinetic_energy_and_motion": "O 77%, Si 20%; stretches Si–O"}, {"frequency_cm-1": 1137, "symmetry": "A", "area_percent_of_strongest": 54, "kinetic_energy_and_motion": "O 66%, Si 34%; stretches Si–O"}], "optical_modes_by_where_symmetry_allows_them": {"Raman": "15A", "Raman and infrared": "17B + 17E"}, "mean_electronic_permittivity": 2.25}, "structure": {"cell": {"a": 8.623, "c": 8.869}, "sites": [["Na", "8g", 0.1543, 0.3015, 0.0677], ["Be", "2a", 0, 0, 0], ["Al", "2b", 0, 0, 0.5], ["Si", "8g", 0.0141, 0.2464, 0.7541], ["O", "8g", 0.0385, 0.8474, 0.8992], ["O", "8g", 0.0783, 0.1476, 0.6125], ["O", "8g", 0.1329, 0.6508, 0.6909], ["Cl", "2c", 0, 0.5, 0.25]], "relaxed_in": "r²SCAN", "starting_structure": "a measured one from the Crystallography Open Database"}, "ground_state": {"method": "r²SCAN", "program": "dft", "energy_above_hull_meV_per_atom": 0, "magnetic_order": "none"}, "notes_on_the_results": {"notes": ["The line at 557 cm⁻¹ is 71% as strong as the strongest, so the calculation's error could make them change places.", "In the vibration at 464 cm⁻¹, with the largest move of an atom taken as 0.1 Å, the first-order changes of length include +0.01 to +0.03 Å for Si–O (1.59 to 1.65 Å long, and changing most at 1.65), +0.06 Å for Be–O (1.63 Å long), +0.02 Å for Al–O (1.75 Å long) and −0.08 to −0.04 Å for Na–O (2.29 to 2.58 Å long, and changing most at 2.38).", "For the three strongest lines, the sites with at least 15% of the kinetic energy are: O1 (38%), O3 (26%) and O2 (24%) in the A line at 464 cm⁻¹; O2 (42%), Si (35%) and O1 (21%) in the A line at 557 cm⁻¹; O2 (64%) and Si (25%) in the A line at 1050 cm⁻¹. An element's sites are numbered in the structure's order.", "The remaining notes are on the crystal's structure and ground state.", "Learned potentials relaxed some other structures of this formula and put them higher, and DFT didn't calculate them, so one may still be lower."]}, "run_times": {"this_property": ["r²SCAN DFPT Γ-point phonons, permittivity and Born charges with their ground state (23 atoms, 3×3×3 k-mesh, further k-points of its own for the field's response): 35 s on 16 vCPUs (AMD EPYC).", "r²SCAN DFPT Raman tensors and χ⁽²⁾ with their ground state (23 atoms, 2×2×2 k-mesh, 3×3×3 k-mesh for the density and further k-points of its own for the field's response): 29 s on 16 vCPUs (AMD EPYC).", "Together these used 17 vCPU-minutes."]}}